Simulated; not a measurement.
{"material": "amorphous Sb₄₀In₁₂Te₂₇Se₂₁", "family": "selector and phase-change alloys", "design": {"base": "Sb", "second": "Te", "second_percent": 27, "third": "In", "third_percent": 12, "fourth": "Se", "fourth_percent": 21}, "nominal_atomic_percent": {"In": 12.0, "Sb": 40.0, "Se": 21.0, "Te": 27.0}, "method": "One cell of this glass, which learned potentials quenched from the melt and DFT then relaxed. One cell's values scatter about the glass's. The melts were cooled under a load, which was chosen to bring six trial glasses near their measured densities. So fast a quench leaves more disorder than a real glass has, and the composition may really crystallise or unmix. VASP then calculated the cells in r²SCAN+rVV10 at one k-point, without spin. A cell counts as relaxed if no force is over 0.15 eV/Å. A learned potential proposes how the ions follow a strain or a field, and directions in which it slides are pinned. That can leave one cell's modulus a fifth too high. The moduli are Voigt's averages, an upper bound. Neighbours are counted within 0.4 Å of the sum of their covalent radii but not across four-membered rings, and their means are over the atoms. The mean bond length averages each kind of bond's median. The formation energy is from the elements' crystals and molecules, whose runs had their own cutoff and k-meshes, with no correction. The electrons' responses are plain r²SCAN's. The spectrum is of independent electrons on a finer mesh, with the empty bands raised by HSE06's shift. Tauc's line is fitted where α is 100,000 to 400,000 per cm. The index is at 1550 nm, from that spectrum alone. The index leaves out the defects' absorption, below the Tauc gap or under 0.25 eV in r²SCAN. A nearly gapless cell's index can be a fifth from the others'.", "check_against_measurements": {"summary": "Against measurements on chalcogenide films and glasses, this method's mean error, and its root-mean-square error in a change, were: density 3% low and 4% (32 cases, and 1 with no value); Young's modulus 14% low and 20% (32 cases); index 7% high and 11% (18 cases); dielectric constant κ 4% high and 24% (8 cases, and 2 with no value); Tauc gap 22% low and 29% (27 cases). Over amorphous materials of all sorts, they were 1% high and 2% for 50 bond lengths, and 1% high and 13% for 53 coordination numbers. Between like materials the Tauc gap did no better than predicting no change. There were too few cases to judge dielectric constant κ. No formation energy or thermal conductivity was compared.", "properties": {"density": {"bar": "met", "least_change_taken_as_resolved": "10%"}, "Young's modulus": {"bar": "missed, with an error in a change of 20%, against a bar of 13% and 44% for predicting no change", "least_change_taken_as_resolved": "22%"}, "refractive index": {"bar": "missed, with an error in a change of 11%, against a bar of 3.5% and 22% for predicting no change", "least_change_taken_as_resolved": "13%"}, "mean bond length": {"bar": "missed, with an error in a change of 2.7% among films, against a bar of 2% and 22% for predicting no change", "least_change_taken_as_resolved": "4%"}, "mean coordination number": {"bar": "missed, with an error in a change of 13% (15% among films), against a bar of 10% and 69% for predicting no change", "least_change_taken_as_resolved": "17%"}}, "failed": {"Tauc gap, between like materials": "an error in a change of 29%, against a bar of 9% and 24% for predicting no change"}}, "atoms_in_the_cell": {"In": 12, "Sb": 40, "Se": 21, "Te": 27}, "density_g_per_cm3": 5.695, "youngs_modulus_gpa": 19.783, "mean_coordination": 2.78, "mean_bond_length_angstrom": 2.791, "formation_energy_ev_per_atom": -0.128, "bulk_modulus_gpa": 16.562, "shear_modulus_gpa": 7.604, "failures": [], "structure_from_the_learned_potential": {"cubic_cell_side_angstrom": 14.631, "positions_angstrom": {"In": [[4.29, 7.638, 1.635], [13.277, 5.931, 6.8], [12.066, 12.854, 3.202], [2.608, 4.173, 12.106], [13.805, 4.697, 12.94], [7.562, 5.975, 12.764], [10.428, 2.387, 11.543], [2.587, 11.344, 4.653], [0.161, 1.665, 9.455], [4.806, 6.299, 9.699], [5.738, 13.166, 1.049], [0.752, 7.123, 10.164]], "Sb": [[3.724, 5.04, 4.799], [2.968, 2.8, 8.066], [9.507, 12.59, 10.038], [8.933, 6.541, 9.258], [9.524, 3.751, 7.863], [6.49, 4.522, 2.291], [11.616, 8.261, 2.037], [6.644, 7.291, 3.238], [8.218, 12.203, 7.408], [12.154, 9.475, 8.404], [11.038, 13.884, 12.702], [4.765, 7.918, 5.423], [8.1, 9.789, 14.072], [3.801, 11.179, 8.315], [12.479, 11.706, 13.884], [11.915, 0.826, 7.709], [1.969, 2.79, 5.36], [9.36, 14.375, 0.379], [1.339, 0.088, 2.599], [4.954, 14.406, 6.71], [6.204, 1.681, 12.91], [2.162, 0.213, 13.601], [0.351, 14.561, 5.338], [12.469, 1.442, 0.77], [7.793, 9.153, 9.962], [0.219, 10.613, 8.283], [12.81, 5.498, 2.191], [12.249, 13.04, 9.252], [11.456, 7.514, 13.9], [9.113, 0.937, 7.068], [13.731, 11.958, 5.358], [3.425, 10.161, 10.994], [13.172, 1.226, 12.592], [1.995, 11.046, 0.088], [6.024, 3.313, 4.863], [9.347, 6.292, 4.626], [0.619, 6.585, 0.974], [12.884, 1.866, 4.9], [0.193, 8.645, 4.793], [7.62, 10.726, 3.376]], "Se": [[13.754, 13.635, 1.263], [0.043, 6.079, 4.417], [11.54, 12.444, 6.748], [3.213, 12.288, 2.026], [14.167, 7.333, 13.283], [11.075, 4.588, 5.931], [0.215, 4.452, 10.584], [1.226, 3.905, 14.321], [3.14, 8.793, 14.228], [5.519, 8.618, 8.818], [2.887, 8.601, 3.692], [12.747, 7.031, 9.242], [5.457, 1.989, 7.97], [3.353, 5.345, 7.816], [3.069, 6.733, 11.579], [11.849, 3.025, 9.168], [6.123, 10.356, 1.235], [6.493, 8.422, 12.445], [0.051, 3.689, 7.149], [11.781, 4.226, 14.47], [6.974, 4.986, 10.143]], "Te": [[5.531, 10.811, 5.327], [5.329, 4.398, 13.491], [8.664, 2.462, 14.134], [10.414, 11.389, 1.349], [14.268, 9.367, 2.003], [0.066, 13.481, 12.001], [14.466, 2.653, 2.506], [7.295, 5.463, 6.398], [11.026, 9.787, 12.181], [1.607, 8.202, 7.623], [3.102, 1.5, 11.284], [3.731, 12.455, 12.836], [8.759, 9.48, 7.167], [6.097, 12.454, 9.364], [12.046, 8.586, 5.722], [8.705, 7.267, 0.641], [8.48, 0.653, 9.902], [3.393, 4.875, 2.033], [10.165, 5.506, 11.593], [7.365, 13.544, 3.337], [9.344, 4.216, 2.793], [4.043, 0.874, 4.15], [4.744, 1.204, 0.644], [10.61, 0.561, 3.823], [2.504, 13.724, 7.96], [0.555, 9.992, 11.092], [7.391, 13.196, 13.323]]}}, "structure_relaxed_by_dft": {"cubic_cell_side_angstrom": 14.903, "positions_angstrom": {"In": [[4.263, 7.651, 1.917], [13.636, 5.845, 6.957], [12.26, 13.187, 3.048], [2.612, 4.3, 12.274], [14.054, 5.028, 13.081], [7.802, 6.113, 13.077], [10.703, 2.482, 12.175], [2.812, 11.656, 4.491], [0.123, 1.787, 9.503], [4.933, 6.389, 9.909], [5.66, 13.475, 1.038], [0.808, 7.244, 10.246]], "Sb": [[3.785, 5.1, 4.995], [2.998, 2.791, 8.23], [9.758, 12.978, 10.264], [8.991, 6.792, 9.532], [9.821, 3.884, 8.271], [6.726, 4.656, 2.502], [11.977, 8.291, 2.059], [6.769, 7.458, 3.284], [8.381, 12.387, 7.703], [12.399, 9.645, 8.259], [11.351, 14.307, 13.179], [4.919, 8.055, 5.524], [8.204, 9.904, 14.427], [3.919, 11.394, 8.355], [12.424, 11.793, 14.105], [12.11, 0.974, 7.802], [2.082, 2.775, 5.466], [9.295, 14.42, 0.314], [1.224, 0.05, 2.855], [5.085, 14.678, 6.988], [6.234, 1.945, 13.541], [2.029, 0.201, 13.661], [0.059, 0.028, 5.523], [12.816, 1.036, 0.347], [7.837, 9.35, 10.366], [0.31, 10.623, 8.243], [13.13, 5.54, 2.049], [12.423, 13.386, 9.18], [11.646, 7.689, 14.11], [9.244, 1.128, 7.392], [13.764, 12.33, 5.305], [3.354, 10.071, 10.896], [14.525, 1.593, 13.017], [2.298, 10.974, 14.661], [6.135, 3.404, 5.036], [9.481, 6.356, 4.985], [0.724, 6.702, 0.894], [13.031, 2.026, 4.684], [14.832, 8.911, 4.877], [7.802, 11.052, 3.398]], "Se": [[14.149, 13.785, 1.175], [14.745, 6.335, 4.605], [11.605, 12.858, 6.711], [3.232, 12.441, 1.683], [14.485, 7.628, 13.56], [11.27, 4.731, 6.245], [0.216, 4.667, 10.728], [1.235, 4.252, 14.548], [3.45, 8.681, 14.572], [5.714, 8.701, 8.993], [2.924, 8.748, 3.933], [12.98, 7.219, 9.108], [5.514, 2.026, 8.21], [3.466, 5.332, 8.025], [3.142, 6.819, 11.754], [12.088, 2.957, 9.542], [6.301, 10.487, 1.331], [6.603, 8.559, 12.749], [0.031, 3.635, 7.225], [12.06, 4.479, 14.632], [7.14, 5.151, 10.48]], "Te": [[5.725, 10.954, 5.369], [5.482, 4.682, 13.912], [8.702, 2.364, 0.02], [10.618, 11.476, 1.422], [14.535, 9.561, 2.094], [14.878, 13.918, 11.935], [14.833, 2.564, 2.466], [7.423, 5.382, 6.682], [11.012, 9.948, 12.394], [1.779, 8.23, 7.769], [3.361, 1.646, 11.607], [3.896, 12.218, 12.612], [8.983, 9.672, 7.482], [6.223, 12.503, 9.607], [12.007, 9.113, 5.506], [8.971, 7.328, 0.65], [8.669, 0.685, 10.148], [3.415, 4.895, 2.201], [10.395, 5.765, 11.76], [7.36, 13.825, 3.284], [9.509, 4.302, 3.108], [4.06, 0.732, 4.472], [4.559, 1.241, 0.786], [10.849, 0.652, 3.527], [2.64, 13.94, 8.225], [0.389, 10.092, 11.036], [7.252, 13.362, 13.578]]}}, "run_times": ["melt and quench on a learned NEP in LAMMPS, and an anneal on PET-MAD-S 1.6, 6 runs (100 atoms): 1,339 to 1,765 s each on 4 vCPUs (AMD EPYC).", "r²SCAN+rVV10 relaxation in VASP, 6 runs (100 atoms): 1,028 to 2,265 s each on 16 vCPUs (AMD EPYC, Intel Xeon).", "r²SCAN response to a field in VASP, 3 runs (100 atoms): 2,423 to 5,053 s each on 16 vCPUs (AMD EPYC).", "r²SCAN+rVV10 force constants in VASP, 3 runs (100 atoms): 601 to 838 s each on 16 vCPUs (AMD EPYC, Intel Xeon).", "r²SCAN+rVV10 elastic constants in VASP, 6 runs (100 atoms): 1,201 to 2,270 s each on 16 vCPUs (AMD EPYC, Intel Xeon).", "HSE06 levels in VASP, 4 runs (100 atoms): 162 to 211 s each on 16 vCPUs (AMD EPYC, Intel Xeon).", "r²SCAN optical spectrum in VASP, 4 runs (100 atoms): 545 to 964 s each on 16 vCPUs (AMD EPYC, Intel Xeon).", "r²SCAN response to a field in VASP, with no result: 89 s on 16 vCPUs (AMD EPYC)."]}